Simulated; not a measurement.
{"formula": "CaAl2SiO4(OH)4", "space_group": "I4_1/a", "property": "electric field gradients and quadrupole couplings", "method": {"name": "r²SCAN", "program": "dft", "known_error": "In our tests on 74 crystals, 83 quadrupole couplings of various elements lay typically 10% from the measured ones, and within 25% four times in five, though small ones can be far off."}, "notes": ["The gradients are for atoms at rest. Vzz is the tensor's principal value of largest size. A coupling is the size of eQVzz/h, for the isotope's tabulated quadrupole moment Q (Stone, IAEA, INDC(NDS)-0833, 2021). A site's number counts its element's sites in the structure's order.", "Our tests had no ²H. Where water or a CH₃, NH₃ or NH₄ group turns, a measured coupling is an average, and can be far smaller.", "The remaining notes are on the crystal's structure and ground state.", "The gap in r²SCAN is typically 20 to 30% too narrow, by our tests."], "values": {"sites": {"Ca": {"Vzz_1e21_V_per_m2": -0.128, "asymmetry": 0.0, "isotope": "43Ca", "quadrupole_coupling_size_MHz": 0.126, "highest_NQR_line_MHz": 0.027}, "Al": {"Vzz_1e21_V_per_m2": -0.79, "asymmetry": 0.31, "Vzz_axis": "at right angles to c", "isotope": "27Al", "quadrupole_coupling_size_MHz": 2.81, "highest_NQR_line_MHz": 0.829}, "H": {"Vzz_1e21_V_per_m2": 4.3, "asymmetry": 0.03, "isotope": "2H", "quadrupole_coupling_size_MHz": 0.297, "highest_NQR_line_MHz": 0.225}, "Si": {"Vzz_1e21_V_per_m2": 0.82, "asymmetry": 0.0}, "O1": {"Vzz_1e21_V_per_m2": 6.2, "asymmetry": 0.19, "isotope": "17O", "quadrupole_coupling_size_MHz": 3.84, "highest_NQR_line_MHz": 1.14}, "O2": {"Vzz_1e21_V_per_m2": 13.2, "asymmetry": 0.31, "isotope": "17O", "quadrupole_coupling_size_MHz": 8.15, "highest_NQR_line_MHz": 2.4}}}, "structure": {"origin_choice": 2, "cell": {"a": 4.941, "c": 23.204}, "sites": [["Ca", "4a", 0, 0.25, 0.125], ["Al", "8e", 0, 0.25, 0.2846], ["H", "16f", 0.1175, 0.0635, 0.4665], ["Si", "4b", 0, 0.25, 0.625], ["O", "16f", 0.1312, 0.4951, 0.6634], ["O", "16f", 0.1704, 0.061, 0.22]], "relaxed_in": "r²SCAN", "starting_structure": "a measured one from the Crystallography Open Database"}, "ground_state": {"method": "r²SCAN", "program": "dft", "energy_above_hull_meV_per_atom": 4, "magnetic_order": "none"}, "notes_on_the_results": {"notes": ["By Löwdin's projections, Al's p orbital along the axis of Vzz holds 0.40 electrons, and the two across it 0.42 each on average. These counts move charge from anions to cations, so they compare only between sites with like neighbours, and to about 0.03 electron. In our tests an imbalance of under 0.2 electron followed the gradient poorly."]}, "run_times": {"this_property": ["r²SCAN single point with electric field gradients (32 atoms, 128 k-points): 5 s on 16 vCPUs (AMD EPYC).", "r²SCAN single point (32 atoms, 128 k-points): 9 s on 16 vCPUs (AMD EPYC).", "Together these used 3.7 vCPU-minutes."]}}